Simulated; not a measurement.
{"formula": "Fe3B4", "space_group": "Immm", "property": "plasma frequency and Fermi velocity", "method": {"name": "r²SCAN", "program": "The DFT code and BoltzTraP2 26.3.1", "known_error": "In our tests on 28 metals, its plasma frequencies missed the measured ones by 13% in the median and were mostly too high, most of all in the magnets Fe and FeSn, at 1.7 and 2.6 times the measured."}, "notes": ["BoltzTraP2 interpolated the bands from 795 irreducible k-points. The sums over the Fermi surface are at 300 K, without spin–orbit coupling. The plasma frequency is Drude's, unscreened. All electrons are taken to have one mean free path λ, which isn't calculated. Correlations that make electrons heavier are left out.", "These are the figures of the magnetic order that is given, and can change much with that order.", "The remaining notes are on the crystal's structure and ground state.", "r²SCAN puts the magnetic metals Cr, Fe and Co too low in energy beside many of their compounds, so one that has been made can seem unstable, most of all where that element is among its competing phases.", "r²SCAN can give a metal moments that are too large, or that the real one lacks, and can choose the wrong order."], "values": {"plasma_frequency_eV": 3.51, "rms_fermi_velocity_1e5_m_per_s": 3.74, "resistivity_times_mean_free_path_1e-16_ohm_m2": 15.7, "lowest_plasma_frequency_eV": 1.72, "highest_plasma_frequency_eV": 4.89, "resistivity_times_mean_free_path_along_best_axis_1e-16_ohm_m2": 8.24, "resistivity_times_mean_free_path_along_worst_axis_1e-16_ohm_m2": 60.2}, "structure": {"cell": {"a": 2.909, "b": 2.94, "c": 12.666}, "sites": [["Fe", "2a", 0, 0, 0], ["Fe", "4j", 0.5, 0, 0.316], ["B", "4i", 0, 0, 0.4323], ["B", "4j", 0.5, 0, 0.147]], "relaxed_in": "r²SCAN", "starting_structure": "a calculated one from the Alexandria database"}, "ground_state": {"method": "r²SCAN", "program": "dft", "energy_above_hull_meV_per_atom": 72, "magnetic_order": "antiferromagnetic"}, "notes_on_the_results": {"notes": ["The plasma frequency is 4.89 eV along a, 3.17 along b and 1.72 along c, with a root mean square of 3.51. On their own k-mesh, these sums have 0.26 states per eV and atom at the Fermi level.", "The resistivity times λ is 8.24 × 10⁻¹⁶ Ω m² along a, 18.6 along b and 60.2 along c, with a harmonic mean of 15.7."]}, "run_times": {"this_property": ["r²SCAN single point with band energies, 6 runs (14 atoms, 800 k-points, spin-polarised): from 18 s (bands at 140 k-points) to 38 s (bands at 397 k-points) on 16 vCPUs (AMD EPYC), summing to 2.6 min.", "BoltzTraP2, band interpolation and Boltzmann transport, 3 runs (14 atoms): from 7 s (14 bands, 140 irreducible k-points) to 8 s (16 bands, 795 irreducible k-points) on 4 vCPUs (AMD EPYC), summing to 22 s.", "Together these used 43 vCPU-minutes."]}}